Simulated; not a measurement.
{"formula": "CaRh2Ga2B", "space_group": "P4/mmm", "property": "relaxed structure and formation energy", "method": {"name": "r²SCAN", "program": "dft", "known_error": "On alloys and other crystals with few anions or none in our tests, it missed measured formation enthalpies by 0.05 eV per atom and volumes by 1.5% on average. Its competing phases and elements may have used any of our builds. Put on one zero, their energies agreed within 0.13 meV per atom in nine of ten, but about one magnetic run in fifty ended in another state."}, "notes": ["A learned potential took the relaxation's first steps, and DFT finished it. No distortion of lower symmetry was looked for, except any that an order of spins or orbitals brings, so the crystal may be unstable against one.", "The hull is built from a list of measured and predicted phases of these elements, in the same method. Most of those were relaxed by a learned potential and then loosely by DFT, which in a few left the potential's cell as it was.", "In our tests the cohesive energies of 22 transition metals missed by 0.4 eV per atom on average, and a compound carries its elements' errors in proportion.", "The states at the Fermi level are averaged over about 0.1 eV.", "Our list of phases has no other structure of this formula, so none was compared."], "values": {"formation_energy_eV_per_atom": -0.644, "energy_above_hull_meV_per_atom": 69, "cohesive_energy_eV_per_atom": 4.78, "band_gap_eV": 0.0, "states_at_fermi_level_per_eV_per_atom": 0.48, "unenhanced_sommerfeld_coefficient_mJ_per_K2_per_mol_of_atoms": 1.14, "density_g_per_cm3": 6.85, "volume_Å3_per_atom": 16.0, "magnetic_order": "none", "dimensions_of_bonding": 3, "is_polar": false, "nearest_neighbours_Å": {"Rh–B": 2.06, "Ga–Ga": 2.51, "Ca–B": 2.82}, "neighbours": {"Ca": "2 B at 2.82 Å (180° apart) and 8 Ga at 3.18 Å", "Rh": "2 B at 2.06 Å (180° apart), 4 Ga at 2.59 Å and 4 Rh at 2.92 Å", "Ga": "1 Ga at 2.51 Å, 4 Rh at 2.59 Å and 4 Ca at 3.18 Å [1 more Ga at 3.13 Å]", "B": "4 Rh at 2.06 Å and 2 Ca at 2.82 Å [BRh₄Ca₂ octahedron, uneven bonds]"}, "shortest_distances_of_other_pairs_Å": {"Ca–Rh": 3.49}, "lowest_mixture_of_other_formulas": [{"formula": "CaRh2Ga2", "space_group": "I4/mmm", "share_of_atoms": 0.694, "formation_energy_eV_per_atom": -0.777, "structure_is_from": "OQMD"}, {"formula": "CaB6", "space_group": "Pm-3m", "share_of_atoms": 0.194, "formation_energy_eV_per_atom": -0.477, "structure_is_from": "the Materials Project"}, {"formula": "RhGa", "space_group": "Pm-3m", "share_of_atoms": 0.111, "formation_energy_eV_per_atom": -0.727, "structure_is_from": "the Materials Project"}], "energy_above_that_mixture_meV_per_atom": 69}, "structure": {"cell": {"a": 4.124, "c": 5.643}, "sites": [["Ca", "1a", 0, 0, 0], ["Rh", "2e", 0, 0.5, 0.5], ["Ga", "2h", 0.5, 0.5, 0.2228], ["B", "1b", 0, 0, 0.5]], "relaxed_in": "r²SCAN", "before_relaxation": {"source": "a calculated one from the Alexandria database", "space_group": "P4/mmm", "cell": {"a": 4.159, "c": 5.689}, "sites": [["Ca", "1a", 0, 0, 0], ["Rh", "2e", 0, 0.5, 0.5], ["Ga", "2h", 0.5, 0.5, 0.2222], ["B", "1b", 0, 0, 0.5]]}}, "notes_on_the_results": {"notes": ["The formation energy is relative to fcc Ca, fcc Rh, α-Ga and α-rhombohedral B.", "No lower state came from starting with parallel or opposed spins. The relaxation ended with a net 0.07 μB in its cell of 6 atoms, which counts as only a trace, so the final run had no spin."]}, "run_times": {"relaxation_and_ground_state": ["The learned potential PET-MAD, first guess at the structure, which DFT may not use (6 atoms): 12 s on 4 vCPUs (AMD EPYC).", "r²SCAN single point, 13 runs: from 6 s (6 atoms, 96 k-points, spin-polarised) to 19 s (12 atoms, 180 k-points, spin-polarised, light settings) on 4 vCPUs (AMD EPYC), summing to 2.6 min.", "r²SCAN relaxation, 2 runs (6 atoms, 392 k-points, spin-polarised, 5 steps): 9 to 13 s each on 16 vCPUs (AMD EPYC).", "r²SCAN single point with band energies (6 atoms, 490 k-points, bands at 205 k-points): 14 s on 4 vCPUs (AMD EPYC).", "Together these used 18 vCPU-minutes."]}}